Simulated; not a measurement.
{"material": "amorphous B₃₁H₃₀Si₂₆N₁₃ at 1.733 g/cm³", "family": "covalent amorphous films", "design": {"base": "B", "second": "Si", "second_percent": 26, "third": "H", "third_percent": 30, "fourth": "N", "fourth_percent": 13, "packing": 75}, "nominal_atomic_percent": {"B": 31.0, "H": 30.0, "N": 13.0, "Si": 26.0}, "method": "One cell of this glass, which learned potentials quenched from the melt and DFT then relaxed. One cell's values scatter about the glass's. Springs hindered gas molecules from forming while it was hot, and where there is Si they also hinder any O from bonding to C or H. The density is an input. So fast a quench leaves far more dangling bonds than a real film has, and the composition may really crystallise or unmix. VASP then calculated the cells in r²SCAN+rVV10 at one k-point, without spin. A cell counts as relaxed if no force is over 0.15 eV/Å. A learned potential proposes how the ions follow a strain or a field, and directions in which it slides are pinned. That can leave one cell's modulus a fifth too high. The moduli are Voigt's averages, an upper bound. Neighbours are counted within 0.4 Å of the sum of their covalent radii but not across four-membered rings, and their means are over the atoms other than hydrogen. The mean bond length averages each kind of bond's median, and leaves out bonds to hydrogen. The formation energy is from the elements' crystals and molecules, whose runs had their own cutoff and k-meshes, with no correction. The electrons' responses are plain r²SCAN's. The spectrum is of independent electrons on a finer mesh, with the empty bands raised by HSE06's shift. The index is at 633 nm, from ε∞ in a finite field, with that spectrum's dispersion. A defect's absorption can pull a cell's index below √ε∞.", "check_against_measurements": {"summary": "Against measurements on deposited films, at their measured densities, this method's mean error, and its root-mean-square error in a change, were: Young's modulus 15% high and 31% (9 cases, and 4 with no value); index 31% high and 76% (10 cases, and 7 with no value); dielectric constant κ 4% low and 23% (13 cases, and 1 with no value). Over amorphous materials of all sorts, they were 1% high and 2% for 50 bond lengths, and 1% high and 13% for 53 coordination numbers. The index did no better than predicting no change. No formation energy or thermal conductivity was compared.", "properties": {"Young's modulus": {"bar": "missed, with an error in a change of 31%, against a bar of 22% and 143% for predicting no change", "least_change_taken_as_resolved": "37%"}, "dielectric constant κ": {"bar": "missed, with an error in a change of 23%, against a bar of 15% and 40% for predicting no change", "least_change_taken_as_resolved": "27%"}, "mean bond length": {"bar": "missed, with an error in a change of 2.7% among films, against a bar of 2% and 22% for predicting no change", "least_change_taken_as_resolved": "4%"}, "mean coordination number": {"bar": "missed, with an error in a change of 13% (15% among films), against a bar of 10% and 69% for predicting no change", "least_change_taken_as_resolved": "17%"}}, "failed": {"refractive index": "an error in a change of 76%, against a bar of 3.5% and 18% for predicting no change"}}, "caution": "Some of these results are doubtful; see the notes after them.", "atoms_in_the_cell": {"B": 39, "H": 38, "N": 17, "Si": 33}, "density_g_per_cm3": 1.733, "youngs_modulus_gpa": 59.098, "mean_coordination": 4.191, "mean_bond_length_angstrom": 1.909, "formation_energy_ev_per_atom": -0.158, "pressure_gpa": 0.001, "static_dielectric_constant": 8.896, "refractive_index": 2.465, "bulk_modulus_gpa": 40.719, "shear_modulus_gpa": 23.487, "electronic_dielectric_constant": 6.819, "hse06_gap_between_levels_at_gamma_ev": 0.818, "failures": [], "structure_from_the_learned_potential": {"cubic_cell_side_angstrom": 11.59, "positions_angstrom": {"B": [[5.013, 4.341, 8.057], [5.29, 6.244, 1.639], [5.494, 5.324, 9.424], [0.053, 2.194, 1.618], [9.251, 2.64, 10.039], [8.385, 3.525, 0.582], [4.078, 8.378, 8.635], [8.328, 6.005, 0.908], [8.188, 1.052, 0.102], [4.038, 4.35, 9.483], [5.298, 7.115, 9.133], [9.207, 3.599, 5.777], [2.779, 2.586, 0.545], [7.761, 8.556, 0.403], [8.408, 0.562, 9.264], [1.772, 1.839, 10.804], [9.096, 4.272, 8.265], [5.684, 5.945, 7.774], [2.699, 7.797, 7.725], [3.27, 4.432, 7.939], [7.023, 4.586, 2.377], [5.788, 2.793, 4.267], [2.46, 5.24, 9.324], [2.624, 6.016, 7.422], [4.252, 5.402, 6.922], [3.318, 1.104, 11.394], [6.834, 8.033, 5.054], [9.341, 6.763, 8.906], [3.936, 7.69, 10.247], [0.262, 1.345, 0.099], [2.464, 6.746, 10.338], [7.329, 2.064, 2.24], [4.365, 7.168, 7.311], [1.042, 2.92, 0.414], [9.558, 5.031, 10.556], [4.041, 5.877, 10.406], [2.498, 8.223, 9.413], [1.696, 2.472, 2.015], [1.707, 6.808, 8.762]], "H": [[1.575, 4.532, 9.695], [9.834, 4.173, 4.922], [7.131, 8.446, 3.955], [6.301, 7.686, 9.457], [10.316, 9.422, 8.295], [6.704, 0.076, 5.469], [5.699, 10.416, 11.548], [8.886, 2.471, 5.472], [0.72, 4.018, 0.088], [10.899, 1.033, 11.055], [4.562, 9.452, 8.446], [11.05, 6.641, 0.87], [7.407, 4.86, 3.492], [6.817, 11.097, 8.317], [1.829, 6.667, 11.345], [5.587, 3.348, 7.727], [3.554, 3.481, 0.579], [10.843, 4.178, 7.025], [5.478, 2.456, 5.383], [2.17, 8.444, 6.884], [5.949, 6.716, 0.763], [7.702, 0.496, 7.276], [0.533, 6.772, 8.608], [4.223, 5.574, 11.544], [4.341, 8.29, 11.188], [1.864, 5.829, 6.516], [1.32, 5.499, 2.334], [4.258, 5.062, 5.789], [6.441, 5.054, 10.092], [7.699, 5.798, 1.948], [4.002, 3.366, 10.124], [7.084, 3.752, 6.309], [2.632, 3.564, 7.455], [0.48, 6.316, 4.474], [8.023, 3.691, 8.148], [10.643, 2.653, 2.067], [7.503, 4.599, 4.981], [4.318, 0.93, 10.785]], "N": [[8.88, 5.778, 8.003], [8.613, 2.398, 11.31], [9.636, 3.96, 9.661], [4.342, 7.035, 2.353], [5.606, 4.916, 2.089], [7.614, 0.109, 8.199], [7.778, 4.407, 5.948], [9.406, 1.598, 9.053], [9.966, 6.347, 10.137], [7.713, 0.879, 1.472], [8.864, 4.876, 0.243], [8.551, 7.388, 0.571], [10.017, 3.595, 7.144], [8.198, 0.035, 10.64], [7.625, 3.376, 1.765], [7.821, 7.243, 5.819], [6.627, 1.919, 3.521]], "Si": [[10.957, 0.148, 6.38], [1.289, 9.801, 9.776], [11.369, 9.845, 1.644], [4.864, 7.911, 5.504], [4.774, 4.348, 3.502], [3.027, 0.822, 1.806], [10.586, 1.986, 7.833], [7.496, 10.901, 2.294], [6.321, 0.263, 4.05], [1.766, 11.466, 11.362], [1.128, 11.176, 7.881], [1.259, 1.844, 8.804], [3.993, 0.113, 3.892], [8.327, 8.835, 6.333], [6.063, 9.467, 1.04], [1.518, 6.486, 3.427], [1.139, 9.632, 4.757], [4.017, 8.726, 2.197], [2.683, 1.49, 5.285], [1.57, 8.691, 2.605], [7.564, 5.96, 6.916], [9.591, 10.032, 3.062], [0.814, 0.338, 4.567], [8.6, 9.925, 10.677], [3.501, 9.484, 4.446], [10.885, 9.517, 11.001], [0.653, 0.409, 2.17], [3.045, 0.923, 7.579], [8.993, 8.776, 8.584], [3.834, 6.435, 3.945], [10.237, 7.384, 11.467], [10.22, 9.773, 5.267], [2.83, 3.018, 3.531]]}}, "structure_relaxed_by_dft": {"cubic_cell_side_angstrom": 11.59, "positions_angstrom": {"B": [[4.938, 4.341, 7.979], [5.447, 6.034, 1.468], [5.357, 5.255, 9.411], [0.141, 2.215, 1.467], [9.235, 2.658, 10.083], [8.511, 3.489, 0.672], [4.01, 8.326, 8.664], [8.384, 5.969, 0.984], [8.306, 1.027, 0.172], [3.893, 4.295, 9.357], [5.206, 7.053, 9.247], [9.15, 3.751, 5.795], [2.909, 2.463, 0.419], [7.843, 8.509, 0.393], [8.431, 0.561, 9.306], [1.837, 1.76, 10.636], [9.027, 4.335, 8.317], [5.593, 5.977, 7.817], [2.656, 7.787, 7.691], [3.206, 4.446, 7.776], [7.172, 4.496, 2.44], [5.894, 2.748, 4.316], [2.311, 5.168, 9.147], [2.586, 6.046, 7.278], [4.235, 5.45, 6.849], [3.37, 1.02, 11.169], [6.662, 8.309, 5.541], [9.396, 6.798, 8.999], [3.765, 7.54, 10.215], [0.335, 1.31, 11.559], [2.289, 6.619, 10.229], [7.483, 1.996, 2.332], [4.281, 7.193, 7.234], [1.168, 2.871, 0.278], [9.583, 5.028, 10.6], [3.893, 5.768, 10.367], [2.381, 8.151, 9.371], [1.81, 2.389, 1.893], [1.61, 6.76, 8.63]], "H": [[1.397, 4.445, 9.438], [9.776, 4.338, 4.945], [7.164, 9.528, 5.627], [6.191, 7.602, 9.674], [10.457, 9.4, 8.326], [6.555, 11.545, 5.456], [5.81, 10.396, 11.413], [8.839, 2.622, 5.467], [0.89, 3.988, 11.56], [10.949, 1.045, 10.937], [4.488, 9.416, 8.562], [11.089, 6.544, 0.993], [7.487, 4.865, 3.546], [6.795, 11.085, 8.457], [1.633, 6.522, 11.223], [5.544, 3.375, 7.627], [3.733, 3.318, 0.488], [10.779, 4.326, 7.09], [5.559, 2.413, 5.426], [2.16, 8.481, 6.863], [6.084, 6.452, 0.544], [7.541, 0.571, 7.387], [0.441, 6.744, 8.412], [4.032, 5.457, 11.515], [4.08, 8.153, 11.28], [1.871, 5.905, 6.331], [1.349, 5.527, 2.306], [4.362, 5.159, 5.706], [6.294, 4.948, 10.085], [7.836, 5.755, 2.07], [3.829, 3.287, 9.96], [7.014, 3.873, 6.278], [2.603, 3.601, 7.208], [0.687, 6.538, 4.437], [7.952, 3.764, 8.188], [10.766, 2.736, 1.931], [7.461, 4.803, 5.014], [4.398, 0.797, 10.619]], "N": [[8.83, 5.859, 8.096], [8.686, 2.377, 11.379], [9.59, 3.974, 9.683], [4.484, 6.894, 2.124], [5.769, 4.768, 2.035], [7.588, 0.094, 8.276], [7.716, 4.555, 5.978], [9.365, 1.643, 9.064], [10.048, 6.335, 10.197], [7.869, 0.807, 1.551], [8.93, 4.853, 0.309], [8.619, 7.352, 0.633], [9.958, 3.721, 7.167], [8.311, 0.026, 10.689], [7.836, 3.308, 1.905], [7.628, 7.438, 6.06], [6.702, 1.839, 3.568]], "Si": [[10.721, 0.347, 6.372], [1.205, 9.727, 9.764], [11.468, 9.874, 1.895], [4.658, 8.03, 5.36], [4.882, 4.244, 3.441], [3.044, 0.668, 1.618], [10.493, 2.115, 7.84], [7.628, 10.81, 2.341], [6.278, 0.187, 4.011], [1.792, 11.396, 11.275], [1.025, 11.096, 7.816], [1.284, 1.862, 8.597], [3.922, 0.124, 3.783], [8.567, 8.855, 6.526], [6.183, 9.478, 0.937], [1.69, 6.541, 3.343], [1.004, 10.192, 5.614], [4.08, 8.428, 1.478], [2.564, 1.571, 5.27], [1.91, 8.721, 2.503], [7.466, 5.999, 7.067], [9.48, 9.433, 3.088], [0.565, 0.674, 4.579], [8.765, 9.943, 10.806], [3.032, 9.604, 4.441], [11.0, 9.454, 11.236], [0.671, 0.456, 2.174], [3.114, 0.914, 7.49], [9.129, 8.823, 8.759], [3.989, 6.378, 3.772], [10.311, 7.309, 11.582], [10.198, 9.928, 5.227], [2.912, 2.954, 3.461]]}}, "notes_on_the_results": {"known_limit": "A later test found that the cells of amorphous B₃₁H₃₀Si₂₆N₁₃ at 1.733 g/cm³ (a packing of 75) have partly unmixed. On average, Si is 47% of the atoms in a cell's richer half and 10% in the other, where a random mix would give about 32% and 20%. The means over the cells may therefore depend on their size, and needn't be a uniform film's. "}, "run_times": ["melt and quenches on learned NEPs in LAMMPS, and an anneal on PET-MAD-S 1.6, 6 runs (127 atoms): 6,360 to 8,201 s each on 4 vCPUs (AMD EPYC).", "r²SCAN+rVV10 relaxation in VASP, 6 runs (127 atoms): 679 to 1,544 s each on 16 vCPUs (AMD EPYC, Intel Xeon).", "r²SCAN response to a field in VASP, 4 runs (127 atoms): 794 to 2,305 s each on 16 vCPUs (AMD EPYC, Intel Xeon).", "r²SCAN+rVV10 force constants in VASP, 3 runs (127 atoms): 676 to 980 s each on 16 vCPUs (AMD EPYC, Intel Xeon).", "r²SCAN+rVV10 elastic constants in VASP, 6 runs (127 atoms): 693 to 1,803 s each on 16 vCPUs (AMD EPYC, Intel Xeon).", "HSE06 levels in VASP, 4 runs (127 atoms): 98 to 156 s each on 16 vCPUs (AMD EPYC, Intel Xeon).", "r²SCAN optical spectrum in VASP, 4 runs (127 atoms): 503 to 842 s each on 16 vCPUs (AMD EPYC).", "r²SCAN+rVV10 force constants in VASP, with no result: 645 s on 16 vCPUs (AMD EPYC)."]}